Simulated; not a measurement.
{"formula": "Ba3Ir(CN)3", "space_group": "P6_3/m", "property": "relaxed structure and formation energy", "method": {"name": "r²SCAN", "program": "dft", "known_error": "On compounds other than oxides and halides in our tests, it missed measured formation enthalpies by 0.06 eV per atom and volumes by 1.6% on average. Its competing phases and elements may have used any of our builds. Put on one zero, their energies agreed within 0.13 meV per atom in nine of ten, but about one magnetic run in fifty ended in another state."}, "notes": ["A learned potential took the relaxation's first steps, and DFT finished it. No distortion of lower symmetry was looked for, except any that an order of spins or orbitals brings, so the crystal may be unstable against one.", "The values with spin–orbit coupling rest on a further run, with no atom moved. All the others leave it out.", "The hull is built from a list of measured and predicted phases of these elements, in the same method. Most of those were relaxed by a learned potential and then loosely by DFT, which in a few left the potential's cell as it was.", "In our tests the cohesive energies of 22 transition metals missed by 0.4 eV per atom on average, and a compound carries its elements' errors in proportion.", "The formation energy is relative to bcc Ba, fcc Ir, graphite and N₂ molecules.", "Our list of phases has no other structure of this formula, so none was compared."], "caution": "Some of these results are doubtful; see the notes after them.", "structure": {"cell": {"a": 9.267, "c": 5.793}, "sites": [["Ba", "6h", 0.3757, 0.0715, 0.25], ["Ir", "2c", "1/3", "2/3", 0.25], ["C", "6h", 0.1477, 0.6994, 0.25], ["N", "6h", 0.0303, 0.7262, 0.25]], "relaxed_in": "r²SCAN", "before_relaxation": {"source": "a calculated one from the Materials Project", "space_group": "P6_3/m", "cell": {"a": 9.325, "c": 5.85}, "sites": [["Ba", "6h", 0.3779, 0.0715, 0.25], ["Ir", "2c", "1/3", "2/3", 0.25], ["C", "6h", 0.1478, 0.7014, 0.25], ["N", "6h", 0.0297, 0.7273, 0.25]]}}, "values": {"formation_energy_eV_per_atom": -0.784, "energy_above_hull_meV_per_atom": 0, "cohesive_energy_eV_per_atom": 5.83, "band_gap_eV": 0.69, "gap_is_direct": false, "least_direct_gap_eV": 1.28, "density_g_per_cm3": 5.26, "volume_Å3_per_atom": 21.54, "magnetic_order": "none", "formation_energy_with_spin_orbit_eV_per_atom": -0.783, "band_gap_with_spin_orbit_eV": 0.69, "least_direct_gap_with_spin_orbit_eV": 1.27, "dimensions_of_bonding": 3, "is_polar": false, "nearest_neighbours_Å": {"C–N": 1.23, "Ir–C": 1.89, "Ba–N": 2.75}, "neighbours": {"Ba": "4 N (1 at 2.75, 2 at 2.95 and 1 at 3.20 Å) and 4 C (2 at 2.98, 1 at 3.01 and 1 at 3.18 Å) [1 more N at 3.53 Å]", "Ir": "3 C at 1.89 Å [IrC₃ trigonal plane]", "C": "1 N at 1.23 Å, 1 Ir at 1.89 Å (N–C–Ir 178°) and 4 Ba (2 at 2.98, 1 at 3.01 and 1 at 3.18 Å)", "N": "1 C at 1.23 Å and 4 Ba (1 at 2.75, 2 at 2.95 and 1 at 3.20 Å)"}, "shortest_distances_of_other_pairs_Å": {"Ba–Ir": 3.57}, "lowest_mixture_of_other_formulas": [{"formula": "BaCN2", "space_group": "I4/mcm", "share_of_atoms": 0.6, "formation_energy_eV_per_atom": -0.941, "structure_is_from": "our own calculations"}, {"formula": "Ba8Ir7", "space_group": "P-6m2", "share_of_atoms": 0.206, "formation_energy_eV_per_atom": -0.312, "structure_is_from": "our own calculations"}, {"formula": "BaC6", "space_group": "P6_3/mmc", "share_of_atoms": 0.175, "formation_energy_eV_per_atom": -0.142, "structure_is_from": "the Materials Project"}, {"formula": "Ba4Ir", "space_group": "Cmmm", "share_of_atoms": 0.019, "formation_energy_eV_per_atom": -0.211, "structure_is_from": "OQMD"}], "energy_above_that_mixture_meV_per_atom": -127}, "notes_on_the_results": {"notes": ["With a gap as narrow as this crystal's, r²SCAN can put the wrong valley lowest, as it does in Ge.", "Through its 4 N, Ba shares edges with 4 Ba, and corners with 4 Ba (Ba–N–Ba 137 to 158°). That count leaves out Ir and C.", "No moments survive from a start with parallel spins.", "The band gap is indirect, from H to Γ. The least direct gap lies at a point near k = (0, 0, 0.3). Here k is in the reciprocal axes of the conventional cell.", "At its size, the gap in r²SCAN is typically 20 to 40% too narrow, by our tests, and can be under half the real one."]}, "run_times": {"relaxation_and_ground_state": ["r²SCAN single point, 4 runs (20 atoms): from 5 s (45 k-points) to 16 s (36 k-points, spin-polarised) on 4 vCPUs (AMD EPYC), summing to 40 s.", "r²SCAN relaxation (20 atoms, 80 k-points, 6 steps): 11 s on 16 vCPUs (AMD EPYC).", "r²SCAN single point with band energies, 3 runs (20 atoms, 96 k-points): from 7 s (bands at 9 k-points) to 13 s (bands at 55 k-points) on 16 vCPUs (AMD EPYC), summing to 28 s.", "r²SCAN+SOC single point with band energies (20 atoms, 45 k-points, bands at 11 k-points): 14 s on 16 vCPUs (AMD EPYC).", "Together these used 17 vCPU-minutes."]}}